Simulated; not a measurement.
{"formula": "Nb3VMn4", "space_group": "P4/mmm", "property": "orbital make-up of the electronic states", "method": {"name": "r²SCAN, with Löwdin's projections of the states", "program": "our DFT code", "known_error": "In our tests on 61 crystals, our DFT code and VASP agreed within 0.05 eV on a centre and 1 point on a share nine times in ten, but another choice of orbitals often changes a share by 10 to 60% of itself, and typically moves a centre by 0.1 eV, or by 0.3 for an early metal's d and 0.7 for a metal's p."}, "notes": ["Our DFT code projects the states on free atoms' orbitals, made orthogonal by Löwdin's method, and our own script averages over energy, so counts and shares are approximate.", "A shell's centre is the mean energy of the middle 80% of its filled states, over all its element's atoms, and its marks are the means around their 10% and 90% points. Its count includes its share of the bonds, so a formally empty shell has one too.", "Energies are from the Fermi level, and states are counted down to −12 eV, or −17 for Nb 4d and V 3d. A shell may have gaps between its marks, so its centre is a mean and needn't be a level. Weight in a distant band can pull a mark far out, and the centre too.", "Densities of states are of both spins, and are converged to about 5%, except beside narrow peaks and in dips. Those at the Fermi level are averaged over about 0.1 eV, so beside a steep edge they take in its tail.", "The rest of the states lies in shells that aren't named, such as most elements' outer s, or in no orbital, as between the atoms. Most metals' empty p shells aren't projected on, so their neighbours' counts and shares take in part of that weight.", "The remaining notes are on the crystal's structure and ground state.", "r²SCAN can give a metal moments that are too large, or that the real one lacks, and can choose the wrong order."], "structure": {"cell": {"a": 3.034, "c": 12.528}, "sites": [["Nb", "1a", 0, 0, 0], ["Nb", "2g", 0, 0, 0.2442], ["V", "1b", 0, 0, 0.5], ["Mn", "2h", 0.5, 0.5, 0.1227], ["Mn", "2h", 0.5, 0.5, 0.3829]], "relaxed_in": "r²SCAN", "starting_structure": "a calculated one from the Alexandria database"}, "values": {"filled_shells": {"Nb 4d": {"electrons_per_atom": 4.3, "centre_eV": -2.64, "lower_mark_eV": -4.3, "upper_mark_eV": -0.9}, "V 3d": {"electrons_per_atom": 3.9, "centre_eV": -1.85, "lower_mark_eV": -3.5, "upper_mark_eV": -0.6}, "Mn 3d": {"electrons_per_atom": 5.8, "centre_eV": -2.18, "lower_mark_eV": -3.7, "upper_mark_eV": -0.8}}, "states_at_the_fermi_level_per_eV_per_atom": 0.51, "mean_states_per_eV_per_atom_in_ranges_from_the_fermi_level": {"−1.5 to 0 eV": 1.06, "−0.3 to 0 eV": 0.63, "0 to 0.3 eV": 0.48, "0 to 1.5 eV": 1.06}, "shares_at_the_fermi_level_percent": {"Mn 3d": 41, "Nb 4d": 33, "V 3d": 7, "the rest": 19}, "states_at_the_fermi_level_per_eV_per_atom_of_its_element": {"Nb 4d": 0.45, "V 3d": 0.27, "Mn 3d": 0.42}}, "ground_state": {"method": "r²SCAN", "program": "our DFT code", "energy_above_hull_meV_per_atom": 76, "magnetic_order": "ferrimagnetic"}, "notes_on_the_results": {"notes": ["Within 1.5 eV of the Fermi level the density of states, per eV and atom and averaged over about 0.1 eV, is highest (1.86) at +1.15 eV. Within 1.5 eV of the Fermi level it is lowest (0.45) at +0.30 eV."]}, "run_times": {"this_property": ["Our DFT code, r²SCAN single point with density of states (8 atoms, 432 k-points, 2,904-point k-mesh for the density of states, spin-polarised): 39 s on 16 vCPUs (AMD EPYC)."]}}